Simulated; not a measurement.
{"reaction": "[Cd(C₂H₆O₇P₂)(H₂O)₄] ⇌ [Cd(C₂H₅O₇P₂)(H₂O)₄]⁻ + H⁺", "what": "Loss of a proton from Cd(II) with 1 × 1-hydroxyethane-1,1-diphosphonate, at a net charge of 0", "ligand": {"name": "1-hydroxyethane-1,1-diphosphonate", "as_a_neutral_molecule": "C₂H₈O₇P₂", "SMILES_without_its_movable_protons,_and_with_its_donors_numbered": "[O-:1]P([O-:2])(=[O:3])C(C)([O-:7])P([O-:4])([O-:5])=[O:6]"}, "about": "An equilibrium in water at 25 °C and infinite dilution, of the sort that decides what wet etches, cleans and polishes dissolve and keep in solution. A complex here has one central atom, and is given in its lowest form found, with whatever number of bound waters that has. Ions and ligands are crossed to fill series, so many of these species would really precipitate, polymerise or react further, or form too slowly to be seen, and none of that is considered.", "series": ["Loss of a proton from M(II) with 1 × 1-hydroxyethane-1,1-diphosphonate, at a net charge of 0", "Loss of a proton from Cd(II) with 1 × L, at a net charge of 0", "Loss of a proton from Cd(II) with n × 1-hydroxyethane-1,1-diphosphonate, at a net charge of +2 − 2n", "Loss of a proton from Cd(II) with 1 × 1-hydroxyethane-1,1-diphosphonate, at a net charge of q"], "method": {"solvent": "There are two models of the water, both inside a continuum. The fuller one gives each solute 12 explicit outer waters, beyond any that are bound to its centre. The other has no outer waters. The continuum has no hydrogen bonds, and hydrates small or highly charged ions too weakly, so without outer waters a reaction that neutralises charge is often too favourable by many powers of ten.", "structures": "The learned potential OrbMol-v2, with a cheap continuum and corrections from DFT, searched the number of bound waters, the donors, the protons' places, the shape and the conformation. The lowest forms were then relaxed in B3LYP-D4 by PySCF, in C-PCM water with SMD's radii, with def2-SVP on H to F, def2-TZVP on heavier atoms (less the main groups' f functions), and diffuse functions on N, chalcogens and halogens. They were ranked by their free energy in ωB97M-V, the main method, less 8 kJ/mol for each bound water, which is our estimate of its gain from outer waters. The lowest was given outer waters, as were any close second and any likely form with one or two more bound waters, which may last only among outer ones. The lowest of those was then taken, by that method and the potential's vibrations, or by DFT's own where those were in doubt. It's used in every method. The model with no outer waters uses the form from which that cluster was begun, which needn't be its own lowest. Except under its clusters, a species is described below as it is with no outer waters.", "outer_waters": "The learned potential searched about 250 arrangements of the outer waters on that form, and B3LYP-D4 relaxed the whole of the likeliest cluster in which the solute keeps its protons and ligands. Its vibrations are from one-sided differences of DFT's forces, less the potential's estimate of their anharmonic error. A solute X has the chemical potential of X(H₂O)₁₂, less that of (H₂O)₁₂ at a twelfth of the liquid's concentration. One minimum so stands for the liquid's many arrangements. Bound waters may come off as it relaxes, which leaves more than 12 outer ones, and those further ones are subtracted at water's own chemical potential. The solute's conformation isn't searched again among the waters, so it may keep an inner hydrogen bond that they would really open. A free ligand, or an ion with only water's ligands, usually has the mean of two or three independent searches. Any CCSD(T) value with outer waters is ωB97M-V's, plus what CCSD(T) changes in the reaction without them, in which each proton is for this counted as H₃O⁺ less H₂O. There is none if a species has another form among the waters.", "free_energies": "All methods share the terms for nuclear motion: a rigid rotor with B3LYP-D4's unscaled harmonic vibrations, from differences of its forces, with Grimme's free-rotor entropy for modes under about 100 cm⁻¹. Small imaginary wavenumbers, which waters' nearly free turns often give, count as real. The terms include the spin's multiplicity and the symmetry number, which for a complex and its clusters is that of its donors on the nearest ideal polyhedron, halved if it's chiral and its ligand isn't. A linear complex has the whole molecule's, if that is larger. Other forms, conformers and orbital degeneracy aren't counted. Solutes are at 1 mol/L, and water is the pure liquid.", "energies": "Final energies are single points by PySCF, in the def2-TZVPD basis with density fitting, in SMD's continuum of water at 25 °C, with SMD18's radii for Br and I and at least 2 Å for each metal. Elements past Kr have def2's scalar-relativistic core potentials, and there is no other relativity, no spin–orbit coupling and no counterpoise correction. The second continuum is C-PCM, with 1.2 times the van der Waals radii (1.32 Å for H, and at least 2.4 Å for metals) and no surface tensions. The values in a vacuum are on the same structures. There most ions with two or more negative charges don't bind their last electrons, which only the basis holds in.", "water": "With outer waters, a water molecule's chemical potential is the step from (H₂O)₁₂ to (H₂O)₁₃, by the means of about 16 searches of each. Without them, it's that of one molecule in the continuum, at 55.34 mol/L.", "protons": "With outer waters, the proton's chemical potential is calculated, as the step from (H₂O)₁₂ to H⁺(H₂O)₁₂. Without them it isn't calculated: its hydration free energy is −1112.5 kJ/mol, which Tissandier and colleagues derived from measurements (as given by Kelly, Cramer and Truhlar, J. Phys. Chem. B 111, 408).", "properties": "Charges, spins and Wiberg's bond orders are of ωB97M-V's orbitals in SMD, in intrinsic atomic orbitals that are built on the free atoms' Hartree–Fock orbitals. The frontier levels are that calculation's too, where the lowest empty one is often a diffuse state, and the dipole is about the centre of mass.", "tests": "Of 464 species that were searched again with twice the starts, 13 came out over 14 kJ/mol lower with outer waters, which is 2.5 powers of ten in a constant, and 13 as much higher. The largest fall was 25 kJ/mol. Of 925 searches of outer waters on ions that had several, 1 ended over 25 kJ/mol above their middle one, or the lower of two. Such a stray is left out, but wouldn't be noticed in a complex with a ligand, which nearly always has only one. In 189 reactions with no outer waters, ωB97M-V/def2-QZVPPD was 2.9 kJ/mol from the main method on average (4.2% of their free energies' mean size). In 189 reactions with no outer waters, ωB97M-V by Psi4 was 0.9 kJ/mol from the main method on average (1.3% of their free energies' mean size).", "runs": "The runs below include those on rival forms, whose warnings needn't apply to the forms that are used."}, "results": [{"model": "with 12 outer waters", "equation": "[Cd(C₂H₆O₇P₂)(H₂O)₄] ⇌ [Cd(C₂H₅O₇P₂)(H₂O)₄]⁻ + H⁺", "known_error": "Against 183 pKa values of complexes and oxoacids that were measured, or follow from measured constants, ωB97M-V's values with 12 outer waters were 1.6 powers of ten off on average (26% of their mean size), with a mean error of −0.3. The other methods' average misses were: PBE0-D3(BJ) 2.2, r²SCAN-D4 2.6, CCSD(T) 2.1 (on 81). Between like-charged cases that differ only in the ion or the ligand, the 1548 changes were off by 55% of their measured mean size, and 90% of the 1221 of a power of ten or more had the right sign. Within one oxidation state, the 563 changes were off by 80% of their measured mean size, and 85% of the 362 of a power of ten or more had the right sign. The check of ωB97M-V, whose marks were 2 powers of ten, 50% and 85%, was missed. For the 50 with this case's charges, the mean error was −1.0, with a standard deviation of 2.2. For the 7 with this ion, the mean error was −0.4, with a standard deviation of 1.8. For the 4 with this ligand, the mean error was +0.4.", "scatter": "Independent searches of one solute's outer waters scatter by about 6 kJ/mol, which here is a standard deviation of about 1.4 in the value.", "pKa": {"ωB97M-V": 5.5, "PBE0-D3(BJ)": 4.9, "r²SCAN-D4": 4.7}, "agreement": "The 3 methods agree in sign, and span 0.8, or 15% of ωB97M-V's value. They share the structures and the model of the water, whose errors aren't in that spread."}, {"model": "with no outer waters", "equation": "[Cd(C₂H₆O₇P₂)(H₂O)₄] ⇌ [Cd(C₂H₅O₇P₂)(H₂O)₄]⁻ + H⁺", "known_error": "Against 184 pKa values of complexes and oxoacids that were measured, or follow from measured constants, ωB97M-V's values with no outer waters were 3.7 powers of ten off on average (61% of their mean size), with a mean error of −1.6. The other methods' average misses were: PBE0-D3(BJ) 3.7, r²SCAN-D4 3.6, LC-ωPBE-D3(BJ) 3.8, CCSD(T) 4.3 (on 98). Between like-charged cases that differ only in the ion or the ligand, the 1583 changes were off by 91% of their measured mean size, and 87% of the 1256 of a power of ten or more had the right sign. Within one oxidation state, the 564 changes were off by 118% of their measured mean size, and 85% of the 363 of a power of ten or more had the right sign. The check of ωB97M-V, whose marks were 2 powers of ten, 50% and 85%, was missed. For the 51 with this case's charges, the mean error was −1.4, with a standard deviation of 3.9. For the 7 with this ion, the mean error was +0.0, with a standard deviation of 1.5. For the 4 with this ligand, the mean error was +0.4.", "pKa": {"ωB97M-V": 5.3, "PBE0-D3(BJ)": 7.9, "r²SCAN-D4": 6.5, "LC-ωPBE-D3(BJ)": 7.9}, "agreement": "The 4 methods agree in sign, and span 2.6, or 49% of ωB97M-V's value. They share the structures and the model of the water, whose errors aren't in that spread.", "in_another_continuum": {"ωB97M-V in C-PCM": 7.5}}], "free_energy's_parts_kJ_per_mol": {"ωB97M-V energy in a vacuum": 1429.4, "ωB97M-V SMD solvation": -240.1, "the protons' cited hydration": -1112.5, "B3LYP-D4 nuclear motion, with spin and symmetry": -46.4, "total with no outer waters": 30.4, "ωB97M-V change to the model with outer waters": 0.7, "total with 12 outer waters": 31.2}, "species": [{"species": "[Cd(C₂H₆O₇P₂)(H₂O)₄]", "spin": "singlet", "coordination_number": 6, "shape": "octahedral", "opposite_each_other": ["H₂O and H₂O", "H₂O and phosphoryl O of C₂H₆O₇P₂", "H₂O and phosphoryl O of C₂H₆O₇P₂"], "bonds_to_the_centre": [{"donor": "phosphoryl O of C₂H₆O₇P₂", "B3LYP-D4_lengths_Å": [2.312, 2.328], "ωB97M-V_bond_orders": [0.11, 0.11]}, {"donor": "H₂O", "B3LYP-D4_lengths_Å": [2.335, 2.347, 2.347, 2.351], "ωB97M-V_bond_orders": [0.11, 0.1, 0.11, 0.11]}], "ωB97M-V_charges_e": {"Cd": 1.59, "C₂H₆O₇P₂": -1.68, "H₂O, on average": 0.02}, "the_ligands'_movable_protons_are_on": {"phosphoryl O": 2, "alcohol O": 1}, "most_positive_proton": {"on": "O", "ωB97M-V_charge_e": 0.433, "B3LYP-D4_bond_length_Å": 0.973}, "ωB97M-V_levels_eV": {"highest filled": -9.692, "lowest empty": 0.439}, "ωB97M-V_dipole_D": 15.86, "ωB97M-V_SMD_solvation_energy_kJ_per_mol": -230.3, "B3LYP-D4_zero_point_energy_kJ_per_mol": 537.4, "symmetry_number": 2, "searched": {"relaxations by the learned potential": 924, "constitutions ranked by DFT": 90, "forms that DFT began to relax": 17}, "other_forms": [{"form": "[Cd(C₂H₆O₇P₂)(H₂O)₅]", "spin": "singlet", "shape": "octahedral", "donors": {"phosphoryl O of C₂H₆O₇P₂": 1, "H₂O": 5}, "the_ligands'_movable_protons_are_on": {"phosphoryl O": 2, "alcohol O": 1}, "free_energy_above_it_with_no_outer_waters_kJ_per_mol": {"ωB97M-V": 15.1, "PBE0-D3(BJ)": 11.5, "r²SCAN-D4": 10.6, "LC-ωPBE-D3(BJ)": 15.8}}, {"form": "[Cd(C₂H₆O₇P₂)(H₂O)₃]", "spin": "singlet", "shape": "trigonal bipyramidal", "donors": {"phosphoryl O of C₂H₆O₇P₂": 2, "H₂O": 3}, "the_ligands'_movable_protons_are_on": {"phosphoryl O": 2, "alcohol O": 1}, "free_energy_above_it_with_no_outer_waters_kJ_per_mol": {"ωB97M-V": 7.0, "PBE0-D3(BJ)": 4.3, "r²SCAN-D4": 12.0, "LC-ωPBE-D3(BJ)": 1.1}}], "B3LYP-D4_harmonic_wavenumbers_cm⁻¹": "28 36 43 50 61 64 68 76 78 103 111 130 142 156 172 184 199 213 222 237 245 251 263 276 280 292 302 310 325 339 388 394 399 407 410 420 447 454 462 494 499 511 517 534 544 550 623 786 831 838 880 905 925 973 984 1032 1055 1077 1116 1134 1158 1164 1328 1385 1433 1448 1572 1577 1594 1598 3044 3130 3147 3229 3260 3694 3743 3747 3748 3750 3800 3803 3822 3825", "B3LYP-D4_atoms_Å": "Cd 0.000 0.000 0.000; O -0.842 1.501 1.567; P 0.069 2.624 2.017; O -0.536 3.304 3.341; O 1.498 2.276 2.334; C 0.108 3.941 0.706; C -0.977 5.000 0.892; O 1.387 4.593 0.763; P -0.044 3.142 -0.966; O -1.478 2.946 -1.370; O 0.558 4.257 -1.961; O 0.842 1.910 -0.995; H -0.808 5.543 1.833; H -0.952 5.721 0.062; H -1.974 4.539 0.923; O -1.915 0.303 -1.324; O 0.906 -1.474 -1.568; O 1.962 -0.154 1.286; O -1.017 -1.781 1.140; H -1.502 3.424 3.335; H 2.042 3.948 1.084; H 1.471 4.520 -1.747; H -2.720 0.080 -0.831; H -1.913 1.296 -1.406; H 0.218 -1.967 -2.045; H 1.465 -2.155 -1.159; H 2.751 -0.156 0.722; H 1.951 0.736 1.732; H -1.378 -1.486 1.992; H -0.375 -2.474 1.367", "forms_compared_with_outer_waters": {"about": "Each is from its own search, and as DFT left it. Their free energies are by ωB97M-V and the learned potential's vibrations, and are unsure by about 10 kJ/mol. ", "forms": [{"form": "[Cd(C₂H₆O₇P₂)(H₂O)₄]", "spin": "singlet", "shape": "octahedral", "donors": {"phosphoryl O of C₂H₆O₇P₂": 2, "H₂O": 4}, "the_ligands'_movable_protons_are_on": {"phosphoryl O": 2, "alcohol O": 1}, "free_energy_kJ_per_mol": 0}, {"form": "[Cd(C₂H₆O₇P₂)(H₂O)₅]", "spin": "singlet", "shape": "octahedral", "donors": {"phosphoryl O of C₂H₆O₇P₂": 1, "H₂O": 5}, "the_ligands'_movable_protons_are_on": {"phosphoryl O": 2, "alcohol O": 1}, "free_energy_kJ_per_mol": 16}]}, "its_clusters_with_outer_waters": [{"hydrogen_bonds_given_to_the_outer_waters": 8, "hydrogen_bonds_taken_from_them": 8, "ωB97M-V_charge_on_them_e": 0.14, "B3LYP-D4_bonds_to_the_centre_Å": {"phosphoryl O of C₂H₆O₇P₂": [2.312, 2.315], "H₂O": [2.318, 2.329, 2.35, 2.392]}, "ωB97M-V_chemical_potential_less_that_with_no_outer_waters_kJ_per_mol": -45.0}], "the_first_cluster's_B3LYP-D4_atoms_Å": "Cd 0.000 0.000 0.000; O -0.971 1.470 1.501; P -0.197 2.628 2.110; O -1.067 3.300 3.240; O 1.162 2.276 2.678; C 0.133 3.915 0.794; C -0.692 5.185 1.001; O 1.532 4.255 0.861; P -0.182 3.203 -0.892; O -1.655 3.011 -1.145; O 0.333 4.317 -1.905; O 0.676 1.951 -1.041; H -0.451 5.631 1.975; H -0.460 5.915 0.211; H -1.767 4.969 0.972; O -1.962 0.306 -1.333; O 1.077 -1.419 -1.483; O 1.934 0.003 1.335; O -0.996 -1.844 1.014; H -2.085 3.275 3.091; H 1.964 3.602 1.445; H 1.324 4.495 -1.875; H -2.705 -0.080 -0.813; H -2.046 1.291 -1.315; H 0.440 -1.514 -2.234; H 1.108 -2.287 -1.019; H 2.760 0.104 0.786; H 1.836 0.828 1.866; H -0.947 -1.744 2.008; H -0.432 -2.615 0.774; O -1.091 -1.388 3.646; H -1.864 -0.794 3.524; H -0.366 -0.800 3.968; O -3.562 -1.125 0.379; H -2.724 -1.606 0.579; H -4.199 -1.797 0.094; O 2.126 -2.460 2.516; H 2.049 -1.533 2.180; H 1.427 -2.536 3.184; O 0.928 0.269 4.598; H 1.053 1.004 3.952; H 1.773 -0.207 4.593; O -0.872 -1.196 -3.374; H -1.390 -0.645 -2.742; H -1.438 -1.956 -3.575; O -3.110 0.386 2.733; H -3.521 -0.151 2.025; H -2.321 0.781 2.281; O -3.907 3.648 0.210; H -3.069 3.423 -0.268; H -4.585 3.081 -0.187; O 1.021 -3.551 0.276; H 1.094 -4.513 0.199; H 1.518 -3.291 1.095; O -3.605 3.126 2.866; H -3.670 2.145 2.901; H -3.746 3.339 1.906; O 2.934 4.682 -1.568; H 3.204 3.761 -1.790; H 2.726 4.640 -0.612; O 3.149 1.943 -2.033; H 3.146 1.656 -2.959; H 2.199 1.911 -1.735; O 4.115 0.170 -0.208; H 4.884 0.560 0.234; H 3.861 0.819 -0.912"}, {"species": "[Cd(C₂H₅O₇P₂)(H₂O)₄]⁻", "spin": "singlet", "coordination_number": 6, "shape": "octahedral", "opposite_each_other": ["H₂O and H₂O", "H₂O and phosphoryl O of C₂H₅O₇P₂", "H₂O and phosphoryl O of C₂H₅O₇P₂"], "bonds_to_the_centre": [{"donor": "phosphoryl O of C₂H₅O₇P₂", "B3LYP-D4_lengths_Å": [2.256, 2.318], "ωB97M-V_bond_orders": [0.14, 0.11]}, {"donor": "H₂O", "B3LYP-D4_lengths_Å": [2.349, 2.355, 2.36, 2.375], "ωB97M-V_bond_orders": [0.11, 0.1, 0.1, 0.1]}], "ωB97M-V_charges_e": {"Cd": 1.58, "C₂H₅O₇P₂": -2.62, "H₂O, on average": 0.01}, "the_ligands'_movable_protons_are_on": {"phosphoryl O": 1, "alcohol O": 1}, "most_positive_proton": {"on": "O", "ωB97M-V_charge_e": 0.431, "B3LYP-D4_bond_length_Å": 0.971}, "ωB97M-V_levels_eV": {"highest filled": -9.239, "lowest empty": 0.532}, "ωB97M-V_dipole_D": 22.69, "ωB97M-V_SMD_solvation_energy_kJ_per_mol": -470.4, "B3LYP-D4_zero_point_energy_kJ_per_mol": 506.7, "symmetry_number": 2, "searched": {"relaxations by the learned potential": 308, "constitutions ranked by DFT": 32, "forms that DFT began to relax": 9}, "other_forms": [{"form": "[Cd(C₂H₅O₇P₂)(H₂O)₅]⁻", "spin": "singlet", "shape": "capped trigonal prismatic", "donors": {"phosphoryl O of C₂H₅O₇P₂": 2, "H₂O": 5}, "the_ligands'_movable_protons_are_on": {"phosphoryl O": 1, "alcohol O": 1}, "free_energy_above_it_with_no_outer_waters_kJ_per_mol": {"ωB97M-V": 12.4, "PBE0-D3(BJ)": 14.8, "r²SCAN-D4": 9.2, "LC-ωPBE-D3(BJ)": 16.9}}, {"form": "[Cd(C₂H₅O₇P₂)(H₂O)₃]⁻", "spin": "singlet", "shape": "trigonal bipyramidal", "donors": {"phosphoryl O of C₂H₅O₇P₂": 2, "H₂O": 3}, "the_ligands'_movable_protons_are_on": {"alcohol O": 1, "phosphoryl O": 1}, "free_energy_above_it_with_no_outer_waters_kJ_per_mol": {"ωB97M-V": 11.8, "PBE0-D3(BJ)": 8.5, "r²SCAN-D4": 14.6, "LC-ωPBE-D3(BJ)": 7.4}}], "B3LYP-D4_harmonic_wavenumbers_cm⁻¹": "39 47 47 57 66 70 78 79 92 105 110 132 156 162 186 200 212 226 229 243 244 256 267 273 286 300 306 322 339 384 399 402 420 423 453 456 474 492 493 504 506 522 540 543 561 624 783 820 900 907 944 984 1006 1020 1038 1078 1101 1116 1130 1150 1340 1381 1433 1443 1576 1579 1582 1592 2880 3037 3120 3141 3210 3593 3748 3749 3751 3805 3806 3825 3828", "B3LYP-D4_atoms_Å": "Cd 0.000 0.000 0.000; O 0.627 2.001 0.986; P 2.027 1.999 1.580; O 2.413 3.520 1.980; O 3.132 1.521 0.677; C 2.007 1.117 3.202; C 3.427 0.973 3.742; O 1.253 1.954 4.107; P 1.101 -0.531 3.084; O 1.212 -1.002 1.618; O -0.343 -0.136 3.449; O 1.734 -1.505 4.053; H 3.930 1.952 3.791; H 3.398 0.543 4.753; H 4.024 0.310 3.100; O -1.899 -0.014 1.382; O -0.620 -2.024 -1.044; O 1.940 0.239 -1.350; O -1.240 1.048 -1.705; H -1.389 -0.084 2.256; H -0.146 -2.778 -0.657; H 2.524 0.694 -0.681; H -0.772 1.827 -2.051; H 0.342 1.596 4.097; H 1.789 3.918 2.611; H -0.381 -2.034 -1.986; H -2.078 1.396 -1.358; H -2.392 -0.844 1.295; H 2.348 -0.626 -1.508", "its_clusters_with_outer_waters": [{"hydrogen_bonds_given_to_the_outer_waters": 6, "hydrogen_bonds_taken_from_them": 10, "ωB97M-V_charge_on_them_e": -0.26, "B3LYP-D4_bonds_to_the_centre_Å": {"phosphoryl O of C₂H₅O₇P₂": [2.281, 2.318], "H₂O": [2.309, 2.376, 2.376, 2.378]}, "ωB97M-V_chemical_potential_less_that_with_no_outer_waters_kJ_per_mol": -51.4}], "the_first_cluster's_B3LYP-D4_atoms_Å": "Cd 0.000 0.000 0.000; O 1.009 1.780 1.089; P 2.182 1.489 2.019; O 2.873 2.873 2.418; O 3.261 0.608 1.441; C 1.525 0.806 3.605; C 2.676 0.442 4.540; O 0.735 1.847 4.224; P 0.367 -0.647 3.297; O 0.614 -1.155 1.869; O -1.022 -0.006 3.446; O 0.652 -1.729 4.328; H 3.325 1.314 4.709; H 2.279 0.107 5.508; H 3.285 -0.367 4.115; O -2.049 0.539 1.076; O -0.874 -1.992 -0.960; O 2.181 -0.310 -0.889; O -0.751 1.199 -1.826; H -1.782 0.364 2.024; H -0.444 -2.748 -0.485; H 2.704 0.040 -0.123; H 0.067 1.574 -2.237; H -0.199 1.602 4.066; H 2.230 3.584 2.716; H -0.662 -2.099 -1.901; H -1.283 1.945 -1.467; H -2.671 -0.183 0.811; H 2.408 -1.280 -0.910; O 1.239 -5.461 2.571; H 1.869 -6.103 2.212; H 1.795 -4.790 3.041; O 2.616 -3.396 3.735; H 1.886 -2.763 4.005; H 3.123 -3.571 4.542; O -3.422 -1.602 0.089; H -2.613 -1.841 -0.416; H -4.092 -1.400 -0.582; O -2.330 2.882 -0.284; H -3.247 3.118 -0.486; H -2.373 2.093 0.309; O 0.500 -3.553 0.719; H 0.669 -4.322 1.312; H 0.557 -2.745 1.294; O -0.233 -1.258 6.884; H -1.029 -0.732 6.659; H 0.147 -1.457 5.995; O 4.066 -2.010 1.774; H 3.737 -1.082 1.757; H 3.563 -2.461 2.490; O 0.962 4.532 3.282; H 0.662 3.736 3.766; H 0.424 4.537 2.455; O -0.086 4.221 0.743; H 0.369 3.345 0.812; H -0.982 3.971 0.437; O 2.869 -2.903 -0.553; H 3.379 -2.649 0.257; H 2.019 -3.237 -0.181; O 1.775 1.756 -2.680; H 1.984 1.544 -3.602; H 2.060 0.970 -2.159; O -2.372 0.239 5.762; H -3.180 -0.289 5.682; H -1.907 0.132 4.890"}], "run_times": ["a search by a learned potential (OrbMol-v2, with a cheap continuum), with single points by B3LYP-D4 in C-PCM water in PySCF (33 atoms): 1,051 s on 16 vCPUs (Intel Xeon).", "relaxation of the likeliest forms by B3LYP-D4 in C-PCM water, in PySCF, 4 runs (33 to 36 atoms): 569 to 3,084 s each on 16 vCPUs (AMD EPYC, Intel Xeon).", "a search by a learned potential (OrbMol-v2, with a cheap continuum), with single points and forces by B3LYP-D4 in C-PCM water in PySCF, 3 runs (33 to 36 atoms): 1,284 to 2,312 s each on 16 vCPUs (AMD EPYC).", "a search by a learned potential (OrbMol-v2, with a cheap continuum), with single points by B3LYP-D4 in C-PCM water in PySCF (3 atoms): 18 s on 8 vCPUs (AMD EPYC).", "relaxation of the likeliest forms by B3LYP-D4 in C-PCM water, in PySCF (3 atoms): 17 s on 4 vCPUs (AMD EPYC).", "vibrations by B3LYP-D4 in C-PCM water, in PySCF (3 atoms): 5 s on 4 vCPUs (AMD EPYC).", "def2-TZVPD single points in PySCF, in four functionals in SMD water, and in ωB97M-V also in C-PCM and a vacuum (3 atoms): 11 s on 4 vCPUs (AMD EPYC).", "def2-TZVPD single points in PySCF, in four functionals in SMD water, and in ωB97M-V also in C-PCM and a vacuum, 8 runs (26 to 33 atoms): 851 to 1,693 s each on 8 vCPUs (AMD EPYC, Intel Xeon).", "vibrations by B3LYP-D4 in C-PCM water, in PySCF, 4 runs (29 to 33 atoms): 1,120 to 1,763 s each on 32 vCPUs (AMD EPYC, Intel Xeon).", "vibrations by B3LYP-D4 in C-PCM water, in PySCF, 2 runs (26 to 27 atoms): 1,152 to 1,350 s each on 16 vCPUs (AMD EPYC).", "a search for forms with more bound waters by a learned potential (OrbMol-v2, with a cheap continuum), with single points by B3LYP-D4 in C-PCM water in PySCF (36 atoms): 100 s on 16 vCPUs (AMD EPYC).", "a search of outer waters by a learned potential (OrbMol-v2, with a cheap continuum), 5 runs (65 to 72 atoms): 1,084 to 1,610 s each on 32 vCPUs (AMD EPYC, Intel Xeon).", "relaxation with outer waters by B3LYP-D4 in C-PCM water, in PySCF, 5 runs (65 to 72 atoms): 1,010 to 2,810 s each on 32 vCPUs (AMD EPYC).", "def2-TZVPD single points in PySCF, in three functionals in SMD water, 5 runs (65 to 72 atoms): 1,042 to 2,971 s each on 60 vCPUs (AMD EPYC, Intel Xeon).", "vibrations with outer waters by B3LYP-D4 in C-PCM water, in PySCF, 10 runs (65 to 66 atoms): 2,497 to 4,040 s each on 32 vCPUs (AMD EPYC, Intel Xeon).", "def2-TZVPD single points in PySCF, in four functionals in SMD water, and in ωB97M-V also in C-PCM and a vacuum (35 atoms): 1,055 s on 16 vCPUs (AMD EPYC)."]}